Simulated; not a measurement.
{"formula": "CaPd8Al4", "space_group": "I4/mmm", "property": "electric field gradients and quadrupole couplings", "method": {"name": "r²SCAN", "program": "our DFT code", "known_error": "In our tests on 74 crystals, 83 quadrupole couplings of various elements lay typically 10% from the measured ones, and within 25% four times in five, though small ones can be far off."}, "notes": ["The gradients are for atoms at rest. Vzz is the tensor's principal value of largest size. A coupling is the size of eQVzz/h, for the isotope's tabulated quadrupole moment Q (Stone, IAEA, INDC(NDS)-0833, 2021). A site's number counts its element's sites in the structure's order."], "caution": "Some of these results are doubtful; see the notes after them.", "values": {"sites": {"Ca": {"Vzz_1e21_V_per_m2": 0.72, "asymmetry": 0.0, "isotope": "43Ca", "quadrupole_coupling_size_MHz": 0.706, "highest_NQR_line_MHz": 0.151}, "Pd1": {"Vzz_1e21_V_per_m2": 2.86, "asymmetry": 0.39, "isotope": "105Pd", "quadrupole_coupling_size_MHz": 45.6, "highest_NQR_line_MHz": 13.3}, "Pd2": {"Vzz_1e21_V_per_m2": -2.51, "asymmetry": 0.33, "isotope": "105Pd", "quadrupole_coupling_size_MHz": 40.0, "highest_NQR_line_MHz": 11.8}, "Al": {"Vzz_1e21_V_per_m2": 1.9, "asymmetry": 0.13, "Vzz_axis": "at 80° to its shortest bond (to Pd)", "isotope": "27Al", "quadrupole_coupling_size_MHz": 6.73, "highest_NQR_line_MHz": 2.01}}}, "structure": {"cell": {"a": 8.742, "c": 5.332}, "sites": [["Ca", "2a", 0, 0, 0], ["Pd", "8i", 0.3386, 0, 0], ["Pd", "8j", 0.2769, 0.5, 0], ["Al", "8f", 0.25, 0.25, 0.25]], "relaxed_in": "r²SCAN", "starting_structure": "a calculated one from the Alexandria database"}, "ground_state": {"method": "r²SCAN", "program": "our DFT code", "energy_above_hull_meV_per_atom": 61, "magnetic_order": "none"}, "notes_on_the_results": {"notes": ["Among the atoms of Al, Vzz lies along 4 different directions.", "By Löwdin's projections, Al's p orbital along the axis of Vzz holds 0.70 electrons, and the two across it 0.79 each on average. These counts move charge from anions to cations, so they compare only between sites with like neighbours, and to about 0.03 electron. In our tests an imbalance of under 0.2 electron followed the gradient poorly.", "The gradient at Pd1 and Pd2 is what is left of large parts that cancel. In our repeats of gradients over 0.3 × 10²¹ V/m² that passed our other checks, our DFT code's and VASP's sizes differed by over a quarter at 3 of 36 sites of Pd and 12 of 55 of Pt.", "At Ca, Pd1 and Pd2, a coarser mesh of k-points may change the gradient by up to a quarter, or by 0.04 × 10²¹ V/m² where it is small."]}, "run_times": {"this_property": ["Our DFT code, r²SCAN single point with electric field gradients (13 atoms, 1,215 k-points): 14 s on 16 vCPUs (Intel Xeon).", "Our DFT code, r²SCAN single point with electric field gradients (13 atoms, 500 k-points): 35 s on 4 vCPUs (Intel Xeon).", "Our DFT code, r²SCAN single point (13 atoms, 500 k-points): 50 s on 4 vCPUs (Intel Xeon).", "Together these used 9.4 vCPU-minutes."]}}